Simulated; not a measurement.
{"series": "H and F at the O vacancy of amorphous SiO₂ in a stack of amorphous SiO₂ on amorphous InGaZnO₄ (model 2), by its depth at interface 1, amorphous InGaZnO₄ under amorphous SiO₂", "what_changes": "its depth, and with it the local bonds and strain, which differ from site to site", "about": "These values are gathered from the members' own records, and the series may have further members that aren't given here. A pair of members is compared in the methods that have both. The methods disagree on it if two put it in opposite orders, each by more than any stated margin, and it's otherwise too close to tell if one is within that margin. Signs are counted likewise. A percentage is null where the mean size is within the margin. Agreement between methods doesn't show that they're right.", "quantities": [{"quantity": "the binding energy against the free atoms or radicals, in eV, with the Fermi level at mid-gap in amorphous InGaZnO₄", "methods_and_checks": ["Plane-wave PAW DFT, with waves that fade out about a cutoff of 510 eV and end at 561, the one k-point (¼, ¼, ¼) and 0.01 eV of Gaussian smearing. The meta-GGA r²SCAN and the screened hybrid HSE06 each relaxed all the atoms, at a fixed lattice. The learned potential PET-MAD proposed the forms. Each defect is in its lowest held charge, and a group such as OH is whole unless a note says otherwise. A layer's band edges are calculated apart, in the same functional on a k-mesh, and lined up by the potential at its inner atoms. They are the bulk material's, and lack a thin layer's confinement, though a monolayer's are those of the lone sheet. A crystal's have r²SCAN's shift from spin–orbit coupling, which nothing else has, and a glass's lie in the tails of its bands. Against 10 measured activation energies of H₂'s reaction with dangling bonds and of the H's loss, with zero-point terms, HSE06 was 0.35 eV off on average (16% of their size). That missed our marks, but beat predicting no change between like cases. The others' mean misses were: HISS 0.36 eV (17%), r²SCAN 0.39 eV (18%). At the Si and Ge of a channel, its barriers counted from H₂ in the gas were on average 0.33 eV too low (21%), and its energies to free an H atom 0.48 eV too high (18%). Some of the measured barriers count from H₂ dissolved in the oxide, which could move that first error by 0.1 eV (6%) either way. Those are all in Si, SiGe, SiC or SiO₂, and no other material's, passivant's or step's energy was checked. r²SCAN's anharmonic X–H stretches were on average 2.6% from 12 measured ones, some of them on free surfaces. That failed our check, as it did no better between like cases than predicting no change. Against 10 measured levels of dangling bonds at Si and SiC under SiO₂, HSE06 was 0.58 eV off on average (28% of the gap). That failed our check, as it did no better between like cases than predicting no change. On Si its +1/0 levels were on average 0.31 eV too low (28%), and its 0/−1 levels 0.13 eV too high (12%). On SiC those of a C adatom over a second-layer C, which may not be the measured centre, were 2.01 eV too high (62%). Against 46 measured levels of main-group defects in bulk crystals, placed in the middle of such stacks' channels, HSE06 gave a value for 43, and was 0.13 eV off on average (7% of the gap). That missed our marks, but beat predicting no change between like cases. Against 24 measured levels of transition metals placed likewise, HSE06 was 0.18 eV off on average (13% of the gap). That passed our check. Against 9 measured levels in insulators, which are less surely assigned, HSE06 gave a value for 7, and was 0.54 eV off on average (8% of the insulator's calculated gap), mostly too low. That missed our marks, but beat predicting no change between like cases. Against 36 measured valence offsets at insulators, HSE06 was 0.73 eV off on average (36% of their size), mostly too low. That missed our marks, but beat predicting no change between like cases. HSE06's isotropic hyperfine couplings were a median of 22% from 9 measured ones. That missed our marks, but beat predicting no change between like cases. For amorphous SiO₂ on amorphous InGaZnO₄ (model 2), the HSE06 barrier for holes from amorphous InGaZnO₄ into amorphous SiO₂, as a mean over its interfaces, is 0.48 eV (30%) under one laboratory's measurement."], "members": [{"member": "at a depth of -0.5 Å (O186, which was bonded to one In, one Si and one Zn)", "note": "At mid-gap HSE06 has the charge +2 when bare, and +2 with the passivant. Bare: In HSE06's charge +2, +1 and 0 the atoms that have moved or rebonded reach nearly or right across the cell, so that form may need its own periodic images. Bare: In HSE06 these atoms have left their sites in the clean stack, by up to 2.2 Å: in charge +2, Si157; in charge +1 and 0, Zn44 and Si157. The energies and levels of such a charge include that rearrangement. Bare: In HSE06's charge +2, +1 and 0 the stack has rebonded well beyond the defect, and an atom over 5 Å away has moved by over 1 Å. Its energy and levels include that rearrangement. With the passivant: In HSE06 these atoms have left their sites in the clean stack, by up to 2.0 Å: in charge +2, In36 and O120. The energies and levels of such a charge include that rearrangement.", "HSE06": 8.43, "HISS": 8.37, "r²SCAN": 8.87}, {"member": "at a depth of 0.4 Å (O241, which was bonded to two In and one Si)", "note": "At mid-gap HSE06 has the charge +2 when bare, and +2 with the passivant. Bare: In HSE06 these atoms have left their sites in the clean stack, by up to 2.8 Å: in charge +2, +1 and 0, In28. The energies and levels of such a charge include that rearrangement. Bare: In HSE06's charge +2 the stack has rebonded well beyond the defect, and an atom over 5 Å away has moved by over 1 Å. Its energy and levels include that rearrangement. With the passivant: In HSE06 these atoms have left their sites in the clean stack, by up to 2.9 Å: in charge +2, In28. The energies and levels of such a charge include that rearrangement.", "HSE06": 10.05, "HISS": 10.22, "r²SCAN": 10.28}, {"member": "at a depth of 1.7 Å (O204, which was bonded to two Si)", "note": "At mid-gap HSE06 has the charge +2 when bare, and +2 with the passivant. Bare: In HSE06's charge +2 and +1 the atoms that have moved or rebonded reach nearly or right across the cell, so that form may need its own periodic images. Bare: In r²SCAN charge +1 lies 0.48 eV lower, by its relaxation alone, once the defect has moved to a site nearby, which isn't counted here. Bare: In HSE06 charge +2 lies 0.31 eV lower, by its relaxation alone, once the defect has moved to a site nearby, which isn't counted here. Bare: In HSE06 these atoms have left their sites in the clean stack, by up to 1.8 Å: in charge +2 and +1, O234. The energies and levels of such a charge include that rearrangement. Bare: In charge +2 the atoms ended in different forms in HSE06 and r²SCAN, so part of their difference is one of structure. Bare: In HSE06's charge +1 the stack has rebonded well beyond the defect, and an atom over 5 Å away has moved by over 1 Å. Its energy and levels include that rearrangement. With the passivant: In HSE06's charge +2 every held start rebonded, so that the defect left the site at which it was made, or spread into the glass. A level to a charge that stayed includes that rearrangement, which needn't be undone when the carrier returns.", "HSE06": 8.09, "HISS": 8.21, "r²SCAN": 8.07}, {"member": "at a depth of 5.7 Å (O130, which was bonded to two Si)", "note": "At mid-gap HSE06 has the charge +2 when bare, and 0 with the passivant.", "HSE06": 7.26, "HISS": 7.47, "r²SCAN": 8.21}], "agreement": {"margin": 0.05, "all methods": {"on_each_member's_sign": {"agree": 4, "disagree": 0}, "on_each_pair's_order": {"agree": 5, "disagree": 1}}, "HISS against HSE06": {"on_each_member's_sign": {"agree": 4, "disagree": 0}, "on_each_pair's_order": {"agree": 6, "disagree": 0}, "mean_difference": 0.11, "mean_absolute_difference_as_percent_of_the_mean_size": 1.7, "mean_absolute_difference_in_changes_between_members_as_percent_of_their_mean_size": 9.9}, "r²SCAN against HSE06": {"on_each_member's_sign": {"agree": 4, "disagree": 0}, "on_each_pair's_order": {"agree": 5, "disagree": 1}, "mean_difference": 0.4, "mean_absolute_difference_as_percent_of_the_mean_size": 4.8, "mean_absolute_difference_in_changes_between_members_as_percent_of_their_mean_size": 35.8}}}, {"quantity": "the energy that passivation takes up, in eV, with atoms exchanged with their elements and the Fermi level at mid-gap in amorphous InGaZnO₄", "methods_and_checks": ["Plane-wave PAW DFT, with waves that fade out about a cutoff of 510 eV and end at 561, the one k-point (¼, ¼, ¼) and 0.01 eV of Gaussian smearing. The meta-GGA r²SCAN and the screened hybrid HSE06 each relaxed all the atoms, at a fixed lattice. The learned potential PET-MAD proposed the forms. Each defect is in its lowest held charge, and a group such as OH is whole unless a note says otherwise. A layer's band edges are calculated apart, in the same functional on a k-mesh, and lined up by the potential at its inner atoms. They are the bulk material's, and lack a thin layer's confinement, though a monolayer's are those of the lone sheet. A crystal's have r²SCAN's shift from spin–orbit coupling, which nothing else has, and a glass's lie in the tails of its bands. Against 10 measured activation energies of H₂'s reaction with dangling bonds and of the H's loss, with zero-point terms, HSE06 was 0.35 eV off on average (16% of their size). That missed our marks, but beat predicting no change between like cases. The others' mean misses were: HISS 0.36 eV (17%), r²SCAN 0.39 eV (18%). At the Si and Ge of a channel, its barriers counted from H₂ in the gas were on average 0.33 eV too low (21%), and its energies to free an H atom 0.48 eV too high (18%). Some of the measured barriers count from H₂ dissolved in the oxide, which could move that first error by 0.1 eV (6%) either way. Those are all in Si, SiGe, SiC or SiO₂, and no other material's, passivant's or step's energy was checked. r²SCAN's anharmonic X–H stretches were on average 2.6% from 12 measured ones, some of them on free surfaces. That failed our check, as it did no better between like cases than predicting no change. Against 10 measured levels of dangling bonds at Si and SiC under SiO₂, HSE06 was 0.58 eV off on average (28% of the gap). That failed our check, as it did no better between like cases than predicting no change. On Si its +1/0 levels were on average 0.31 eV too low (28%), and its 0/−1 levels 0.13 eV too high (12%). On SiC those of a C adatom over a second-layer C, which may not be the measured centre, were 2.01 eV too high (62%). Against 46 measured levels of main-group defects in bulk crystals, placed in the middle of such stacks' channels, HSE06 gave a value for 43, and was 0.13 eV off on average (7% of the gap). That missed our marks, but beat predicting no change between like cases. Against 24 measured levels of transition metals placed likewise, HSE06 was 0.18 eV off on average (13% of the gap). That passed our check. Against 9 measured levels in insulators, which are less surely assigned, HSE06 gave a value for 7, and was 0.54 eV off on average (8% of the insulator's calculated gap), mostly too low. That missed our marks, but beat predicting no change between like cases. Against 36 measured valence offsets at insulators, HSE06 was 0.73 eV off on average (36% of their size), mostly too low. That missed our marks, but beat predicting no change between like cases. HSE06's isotropic hyperfine couplings were a median of 22% from 9 measured ones. That missed our marks, but beat predicting no change between like cases. For amorphous SiO₂ on amorphous InGaZnO₄ (model 2), the HSE06 barrier for holes from amorphous InGaZnO₄ into amorphous SiO₂, as a mean over its interfaces, is 0.48 eV (30%) under one laboratory's measurement."], "members": [{"member": "at a depth of -0.5 Å (O186, which was bonded to one In, one Si and one Zn)", "note": "At mid-gap HSE06 has the charge +2 when bare, and +2 with the passivant. Bare: In HSE06's charge +2, +1 and 0 the atoms that have moved or rebonded reach nearly or right across the cell, so that form may need its own periodic images. Bare: In HSE06 these atoms have left their sites in the clean stack, by up to 2.2 Å: in charge +2, Si157; in charge +1 and 0, Zn44 and Si157. The energies and levels of such a charge include that rearrangement. Bare: In HSE06's charge +2, +1 and 0 the stack has rebonded well beyond the defect, and an atom over 5 Å away has moved by over 1 Å. Its energy and levels include that rearrangement. With the passivant: In HSE06 these atoms have left their sites in the clean stack, by up to 2.0 Å: in charge +2, In36 and O120. The energies and levels of such a charge include that rearrangement.", "HSE06": -5.39, "HISS": -5.46, "r²SCAN": -5.68}, {"member": "at a depth of 0.4 Å (O241, which was bonded to two In and one Si)", "note": "At mid-gap HSE06 has the charge +2 when bare, and +2 with the passivant. Bare: In HSE06 these atoms have left their sites in the clean stack, by up to 2.8 Å: in charge +2, +1 and 0, In28. The energies and levels of such a charge include that rearrangement. Bare: In HSE06's charge +2 the stack has rebonded well beyond the defect, and an atom over 5 Å away has moved by over 1 Å. Its energy and levels include that rearrangement. With the passivant: In HSE06 these atoms have left their sites in the clean stack, by up to 2.9 Å: in charge +2, In28. The energies and levels of such a charge include that rearrangement.", "HSE06": -7.0, "HISS": -7.31, "r²SCAN": -7.09}, {"member": "at a depth of 1.7 Å (O204, which was bonded to two Si)", "note": "At mid-gap HSE06 has the charge +2 when bare, and +2 with the passivant. Bare: In HSE06's charge +2 and +1 the atoms that have moved or rebonded reach nearly or right across the cell, so that form may need its own periodic images. Bare: In r²SCAN charge +1 lies 0.48 eV lower, by its relaxation alone, once the defect has moved to a site nearby, which isn't counted here. Bare: In HSE06 charge +2 lies 0.31 eV lower, by its relaxation alone, once the defect has moved to a site nearby, which isn't counted here. Bare: In HSE06 these atoms have left their sites in the clean stack, by up to 1.8 Å: in charge +2 and +1, O234. The energies and levels of such a charge include that rearrangement. Bare: In charge +2 the atoms ended in different forms in HSE06 and r²SCAN, so part of their difference is one of structure. Bare: In HSE06's charge +1 the stack has rebonded well beyond the defect, and an atom over 5 Å away has moved by over 1 Å. Its energy and levels include that rearrangement. With the passivant: In HSE06's charge +2 every held start rebonded, so that the defect left the site at which it was made, or spread into the glass. A level to a charge that stayed includes that rearrangement, which needn't be undone when the carrier returns.", "HSE06": -5.05, "HISS": -5.3, "r²SCAN": -4.88}, {"member": "at a depth of 5.7 Å (O130, which was bonded to two Si)", "note": "At mid-gap HSE06 has the charge +2 when bare, and 0 with the passivant.", "HSE06": -4.22, "HISS": -4.56, "r²SCAN": -5.02}], "agreement": {"margin": 0.05, "all methods": {"on_each_member's_sign": {"agree": 4, "disagree": 0}, "on_each_pair's_order": {"agree": 5, "disagree": 1}}, "HISS against HSE06": {"on_each_member's_sign": {"agree": 4, "disagree": 0}, "on_each_pair's_order": {"agree": 6, "disagree": 0}, "mean_difference": -0.242, "mean_absolute_difference_as_percent_of_the_mean_size": 4.5, "mean_absolute_difference_in_changes_between_members_as_percent_of_their_mean_size": 10.0}, "r²SCAN against HSE06": {"on_each_member's_sign": {"agree": 4, "disagree": 0}, "on_each_pair's_order": {"agree": 5, "disagree": 1}, "mean_difference": -0.252, "mean_absolute_difference_as_percent_of_the_mean_size": 6.2, "mean_absolute_difference_in_changes_between_members_as_percent_of_their_mean_size": 35.8}}}, {"quantity": "the level +2/0 with the passivant, in eV over the valence edge of amorphous InGaZnO₄", "methods_and_checks": ["Plane-wave PAW DFT, with waves that fade out about a cutoff of 510 eV and end at 561, the one k-point (¼, ¼, ¼) and 0.01 eV of Gaussian smearing. The meta-GGA r²SCAN and the screened hybrid HSE06 each relaxed all the atoms, at a fixed lattice. The learned potential PET-MAD proposed the forms. Each defect is in its lowest held charge, and a group such as OH is whole unless a note says otherwise. A layer's band edges are calculated apart, in the same functional on a k-mesh, and lined up by the potential at its inner atoms. They are the bulk material's, and lack a thin layer's confinement, though a monolayer's are those of the lone sheet. A crystal's have r²SCAN's shift from spin–orbit coupling, which nothing else has, and a glass's lie in the tails of its bands. Against 10 measured activation energies of H₂'s reaction with dangling bonds and of the H's loss, with zero-point terms, HSE06 was 0.35 eV off on average (16% of their size). That missed our marks, but beat predicting no change between like cases. The others' mean misses were: HISS 0.36 eV (17%), r²SCAN 0.39 eV (18%). At the Si and Ge of a channel, its barriers counted from H₂ in the gas were on average 0.33 eV too low (21%), and its energies to free an H atom 0.48 eV too high (18%). Some of the measured barriers count from H₂ dissolved in the oxide, which could move that first error by 0.1 eV (6%) either way. Those are all in Si, SiGe, SiC or SiO₂, and no other material's, passivant's or step's energy was checked. r²SCAN's anharmonic X–H stretches were on average 2.6% from 12 measured ones, some of them on free surfaces. That failed our check, as it did no better between like cases than predicting no change. Against 10 measured levels of dangling bonds at Si and SiC under SiO₂, HSE06 was 0.58 eV off on average (28% of the gap). That failed our check, as it did no better between like cases than predicting no change. On Si its +1/0 levels were on average 0.31 eV too low (28%), and its 0/−1 levels 0.13 eV too high (12%). On SiC those of a C adatom over a second-layer C, which may not be the measured centre, were 2.01 eV too high (62%). Against 46 measured levels of main-group defects in bulk crystals, placed in the middle of such stacks' channels, HSE06 gave a value for 43, and was 0.13 eV off on average (7% of the gap). That missed our marks, but beat predicting no change between like cases. Against 24 measured levels of transition metals placed likewise, HSE06 was 0.18 eV off on average (13% of the gap). That passed our check. Against 9 measured levels in insulators, which are less surely assigned, HSE06 gave a value for 7, and was 0.54 eV off on average (8% of the insulator's calculated gap), mostly too low. That missed our marks, but beat predicting no change between like cases. Against 36 measured valence offsets at insulators, HSE06 was 0.73 eV off on average (36% of their size), mostly too low. That missed our marks, but beat predicting no change between like cases. HSE06's isotropic hyperfine couplings were a median of 22% from 9 measured ones. That missed our marks, but beat predicting no change between like cases. For amorphous SiO₂ on amorphous InGaZnO₄ (model 2), the HSE06 barrier for holes from amorphous InGaZnO₄ into amorphous SiO₂, as a mean over its interfaces, is 0.48 eV (30%) under one laboratory's measurement."], "members": [{"member": "at a depth of 0.4 Å (O241, which was bonded to two In and one Si)", "note": "Bare: In HSE06 these atoms have left their sites in the clean stack, by up to 2.8 Å: in charge +2, +1 and 0, In28. The energies and levels of such a charge include that rearrangement. Bare: In HSE06's charge +2 the stack has rebonded well beyond the defect, and an atom over 5 Å away has moved by over 1 Å. Its energy and levels include that rearrangement. With the passivant: In HSE06 these atoms have left their sites in the clean stack, by up to 2.9 Å: in charge +2, In28. The energies and levels of such a charge include that rearrangement.", "HSE06": 3.04, "HISS": 3.58, "TASK": 2.04, "r²SCAN": 2.21}, {"member": "at a depth of 1.7 Å (O204, which was bonded to two Si)", "note": "Bare: In r²SCAN charge +1 lies 0.48 eV lower, by its relaxation alone, once the defect has moved to a site nearby, which isn't counted here. Bare: In HSE06 charge +2 lies 0.31 eV lower, by its relaxation alone, once the defect has moved to a site nearby, which isn't counted here. Bare: In HSE06 these atoms have left their sites in the clean stack, by up to 1.8 Å: in charge +2 and +1, O234. The energies and levels of such a charge include that rearrangement. Bare: In charge +2 the atoms ended in different forms in HSE06 and r²SCAN, so part of their difference is one of structure. Bare: In HSE06's charge +1 the stack has rebonded well beyond the defect, and an atom over 5 Å away has moved by over 1 Å. Its energy and levels include that rearrangement. With the passivant: In HSE06's charge +2 every held start rebonded, so that the defect left the site at which it was made, or spread into the glass. A level to a charge that stayed includes that rearrangement, which needn't be undone when the carrier returns.", "HSE06": 1.66, "HISS": 2.16, "TASK": 0.69, "r²SCAN": 0.73}], "agreement": {"margin": 0.05, "HISS against HSE06": {"on_each_member's_sign": {"agree": 2, "disagree": 0}, "on_each_pair's_order": {"agree": 1, "disagree": 0}, "mean_difference": 0.52, "mean_absolute_difference_as_percent_of_the_mean_size": 22.1, "mean_absolute_difference_in_changes_between_members_as_percent_of_their_mean_size": 2.9}, "TASK against HSE06": {"on_each_member's_sign": {"agree": 2, "disagree": 0}, "on_each_pair's_order": {"agree": 1, "disagree": 0}, "mean_difference": -0.985, "mean_absolute_difference_as_percent_of_the_mean_size": 41.9, "mean_absolute_difference_in_changes_between_members_as_percent_of_their_mean_size": 2.2}, "r²SCAN against HSE06": {"on_each_member's_sign": {"agree": 2, "disagree": 0}, "on_each_pair's_order": {"agree": 1, "disagree": 0}, "mean_difference": -0.88, "mean_absolute_difference_as_percent_of_the_mean_size": 37.4, "mean_absolute_difference_in_changes_between_members_as_percent_of_their_mean_size": 7.2}}}]}